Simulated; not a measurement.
{"formula": "YAcPuO6", "space_group": "P-31c", "property": "band gap", "method": {"name": "HSE06, without phonons or spin–orbit coupling", "program": "dft", "known_error": "We have no test on such magnets, and in our tests on four magnetic dioxides of actinides HSE06 missed the measured gap by 0.3 eV on average."}, "notes": ["The least direct gap is taken within one spin.", "HSE06's band edges were sought on its k-mesh, at points where the ground state's bands lie at or near their edges, and where its own levels pointed to a narrower gap. So a place that symmetry doesn't fix is usually taken from those bands, and is only rough.", "HSE06 with spin–orbit coupling isn't set up here for magnets.", "Spin–orbit coupling, which is left out, splits a partly filled f shell, and may change this gap markedly.", "Coordinates of k are in the reciprocal axes of the conventional cell.", "The remaining notes are on the crystal's structure and ground state.", "A partly filled 5f shell has several states in r²SCAN, and a calculation can end in one that is up to 0.1 eV per atom above the lowest, with another gap and another ranking of the magnetic orders.", "r²SCAN puts the filled 5f levels of plutonium too high and the empty ones too low, so the real gap may be much wider than r²SCAN's, as it was by 1.5 to 2 eV in our tests of three dioxides.", "The ground state's two gaps alone don't show whether spin–orbit coupling has inverted the bands.", "r²SCAN can choose the wrong magnetic order, or give one to a crystal that really has none."], "caution": "Some of these results are doubtful; see the notes after them.", "values": {"band_gap_eV": 2.6, "gap_type": "indirect", "valence_top_at": "near k = (0.25, 0.25, 0)", "conduction_bottom_at": "M", "least_direct_gap_eV": 2.63, "least_direct_gap_at": "near k = (0.25, 0.25, 0)", "band_gap_with_spin_orbit_eV": null}, "structure": {"cell": {"a": 5.787, "c": 10.292}, "sites": [["Y", "2c", "1/3", "2/3", 0.25], ["Ac", "2b", 0, 0, 0], ["Pu", "2d", "2/3", "1/3", 0.25], ["O", "12i", 0.0253, 0.3754, 0.6411]], "relaxed_in": "r²SCAN", "starting_structure": "a calculated one from the Alexandria database"}, "ground_state": {"method": "r²SCAN", "program": "dft", "energy_above_hull_meV_per_atom": 79, "band_gap_eV": 0.8, "band_gap_with_spin_orbit_eV": 0.18, "magnetic_order": "ferromagnetic", "kind_of_order_is_decided_in_this_method": false}, "notes_on_the_results": {"notes": ["Both edges belong to the majority spin.", "HSE06's state is the lower of two that were found with the d or f orbitals filled differently, by 73 meV per atom.", "The remaining notes are on the crystal's structure and ground state.", "The ground state's moments on plutonium are the spins alone, without the orbital moments that spin–orbit coupling brings. The real moments on plutonium, and their order, may be quite different, or they may vanish.", "The magnetic order is undecided, since the lowest states are too close to rank with confidence."]}, "run_times": {"this_property": ["HSE06 single point, 2 runs (18 atoms, 32 k-points, spin-polarised): 3.4 to 6.3 min each on 16 vCPUs.", "PBEsol+U single point, 2 runs (18 atoms, 12 k-points, spin-polarised): 21 to 33 s each on 4 vCPUs (Intel Xeon).", "PBEsol+U search for the lowest filling of the orbitals (18 atoms, 12 k-points, spin-polarised, light settings): 6.1 min on 4 vCPUs (Intel Xeon).", "Together these used 3.0 vCPU-hours."]}}